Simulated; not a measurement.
{"material": "Cd(0001) on ZnO(10−10) (wurtzite structure)", "family": "metal films on oxides and halides", "design": {"metal": "Cd(0001)", "substrate": "ZnO(10-10)"}, "interface": "Cd(0001) on ZnO(10−10) (wurtzite structure)", "metal_structure": "hcp", "model": "A clean film on a clean face, at 0 K. It is strained to a common cell with at least six of its atoms to a layer, and never to a smaller one or a multiple of that, even where the two lattices match, so it usually meets the face at many different sites. The work of adhesion is the work to part them, or twice the metal's surface energy if that is less. The contact angle follows from it by the Young–Dupré equation.", "method": "r²SCAN+rVV10 with PAW at 450 eV, in the DFT code. The learned potential PET-MAD searched for the face's reconstruction and the film's placing, and DFT relaxed the lowest that it found, with the ceramic's lower half held and the film's outer layers rigid. There is no dipole correction. Each material's crystal and surface energy, and an insulator's band edges, were calculated once beforehand, and aren't among this design's timed runs.", "check_against_measurements": {"summary": "The work of adhesion was compared with published wetting, mostly read at second hand (Harding 1970, Ogino 1973, Li 1992, Gladkikh 2015, and others). Nearly all is of liquid drops, whose works were divided by 0.78, the median ratio of the liquids' measured tensions to the calculated surface energies. On 46 pairs, changes were 0.73 J/m² off, against 0.84 for predicting none, but changes of substrate alone were no better than predicting none, and Fe, Co and Ni on silica came out about 1 J/m² too low. So the least change is supported only for a change of metal. A single contact angle, fitted to all pairs, does better, at 0.60. Pairs that reacted in the laboratory were left out, though some are allowed here, such as Ti on MgO. The angle was not scored, and the height and the barrier are unchecked. Three pairs that were found later, on Y₂O₃ and BaTiO₃, were missed by 0.4 to 0.6 J/m², and leave those figures nearly as they are. Only 16 of the listed crystals were compared, so the rest are unchecked, as are films of Sb, Bi and compounds.", "properties": {"work of adhesion": {"bar": "missed, with an error in a change of 0.73 J/m² where at most 0.45 was allowed, and 73% of signs right where 80% were needed", "least_change_taken_as_resolved": "0.8 J/m²"}}, "failed": {"a work of adhesion's change between two substrates": "an error in a change of 0.68 J/m², against a bar of 0.45 and 0.60 for predicting no change"}}, "warnings": ["A barrier below about 1 eV may be no barrier at all, since r²SCAN's Fermi level stops near its own conduction edge, which lies up to 0.8 eV below HSE06's."], "work_of_adhesion_J_per_m2": 0.92, "work_to_part_J_per_m2": 0.96, "work_to_part_before_sides_relax_J_per_m2": 1.33, "work_to_part_by_PET_MAD_J_per_m2": 0.63, "given_back_as_sides_relax_J_per_m2": {"film": 0.09, "ceramic": 0.27}, "contact_angle_degrees": 0, "metal_surface_energy_J_per_m2": 0.46, "ceramic_surface_energy_mean_of_both_faces_J_per_m2": 1.3, "first_layer_above_highest_ceramic_atom_angstrom": 2.35, "first_layer_to_nearest_ceramic_atom": {"Cd–Zn": {"least_angstrom": 2.8, "mean_angstrom": 2.99, "film_atoms": 13, "film_atoms_near_the_least": 11, "near_means_within_angstrom": 0.35}, "Cd–O": {"least_angstrom": 2.34, "mean_angstrom": 2.95, "film_atoms": 13, "film_atoms_near_the_least": 6, "near_means_within_angstrom": 0.35}}, "in_the_top_angstrom_of_a_cell_of_the_bare_face": "2 O and 2 Zn", "area_angstrom2": 100.5, "film_principal_strains": [0.0437, -0.0293], "angle_as_laid_between_film_shortest_in_plane_bond_and_face_shortest_repeat_degrees": 15.0, "k_mesh": [3, 3, 1], "electron_barrier_with_HSE06_edges_eV": 0.08, "ceramic_HSE06_gap_on_its_mesh_eV": 2.56, "barrier_range_over_the_middle_atoms_eV": 0.38, "barrier_definition": "The bulk's HSE06 conduction edge, lined up on the electrostatic potential at the slab's middle atoms, less the slab's r²SCAN+rVV10 Fermi level. The range is the span of those atoms' line-ups. That span is between single sites of a thin, relaxed slab, and isn't the mean's error. In 173 test designs the innermost atoms alone moved the mean by at most about 0.25 eV.", "bulk_HSE06_and_r2SCAN_edges_seconds_on_16_CPUs": 14, "structure_relaxed_by_PET_MAD": {"cell_angstrom": [[0.0, 10.391, 0.0], [-9.676, -5.195, 0.0], [0.0, 0.0, 28.494]], "elements": ["Zn", "Zn", "Zn", "Zn", "Zn", "Zn", "O", "O", "O", "O", "O", "O", "Zn", "Zn", "Zn", "Zn", "Zn", "Zn", "O", "O", "O", "O", "O", "O", "Zn", "Zn", "Zn", "Zn", "Zn", "Zn", "O", "O", "O", "O", "O", "O", "Zn", "Zn", "Zn", "Zn", "Zn", "Zn", "O", "O", "O", "O", "O", "O", "Zn", "Zn", "Zn", "Zn", "Zn", "Zn", "O", "O", "O", "O", "O", "O", "Zn", "Zn", "Zn", "Zn", "Zn", "Zn", "O", "O", "O", "O", "O", "O", "Cd", "Cd", "Cd", "Cd", "Cd", "Cd", "Cd", "Cd", "Cd", "Cd", "Cd", "Cd", "Cd", "Cd", "Cd", "Cd", "Cd", "Cd", "Cd", "Cd", "Cd", "Cd", "Cd", "Cd", "Cd", "Cd", "Cd", "Cd", "Cd", "Cd", "Cd", "Cd", "Cd", "Cd", "Cd", "Cd", "Cd", "Cd", "Cd", "Cd", "Cd", "Cd", "Cd", "Cd", "Cd", "Cd", "Cd", "Cd", "Cd", "Cd", "Cd", "Cd"], "positions_angstrom": [[-3.228, 0.166, 5.77], [-3.228, 5.362, 5.77], [-0.003, 0.166, 5.77], [-0.003, 5.362, 5.77], [-6.453, 5.362, 5.77], [-6.453, 0.166, 5.77], [-3.225, 1.986, 5.5], [-3.225, 7.181, 5.5], [-9.675, -3.21, 5.5], [-9.675, 1.986, 5.5], [-6.45, -3.21, 5.5], [-6.45, 1.986, 5.5], [-4.837, 2.583, 6.318], [-4.837, 7.779, 6.318], [-1.612, 2.583, 6.318], [-1.612, 7.779, 6.318], [-8.062, -2.612, 6.318], [-8.062, 2.583, 6.318], [-4.84, 4.55, 6.381], [-4.84, -0.645, 6.381], [-1.615, 4.55, 6.381], [-1.615, -0.645, 6.381], [-8.066, -0.645, 6.381], [-8.066, 4.55, 6.381], [-4.838, 0.002, 8.28], [-4.838, 5.197, 8.28], [-1.613, 0.002, 8.28], [-1.613, 5.197, 8.28], [-8.063, 5.197, 8.28], [-8.063, 0.002, 8.28], [-4.838, 1.973, 8.28], [-4.838, 7.169, 8.28], [-1.613, 1.973, 8.28], [-1.613, 7.169, 8.28], [-8.063, -3.222, 8.28], [-8.063, 1.973, 8.28], [-3.22, 2.606, 9.168], [-3.223, 7.78, 9.18], [-0.002, 2.59, 9.177], [-0.002, 7.791, 9.176], [-6.453, -2.597, 9.167], [-6.452, 2.588, 9.17], [-3.225, 4.583, 9.22], [-3.224, -0.631, 9.188], [0.003, 4.567, 9.182], [-0.004, 9.768, 9.195], [-6.448, -0.623, 9.192], [-6.453, 4.563, 9.187], [-3.231, 0.004, 11.05], [-3.216, 5.191, 11.114], [-0.047, 10.408, 11.054], [0.046, 5.209, 11.033], [-6.484, 5.194, 11.05], [-6.407, -0.013, 11.07], [-3.189, 1.99, 11.088], [-3.205, 7.169, 11.1], [-0.017, 1.997, 11.096], [-0.007, 7.189, 11.099], [-6.472, -3.225, 11.084], [-6.448, 1.968, 11.095], [-4.818, 2.642, 11.899], [-4.845, -2.612, 11.939], [-1.602, 2.682, 12.037], [-1.615, 7.854, 12.015], [-8.078, -2.566, 11.987], [-8.059, 2.643, 11.961], [-4.874, 4.572, 11.956], [-4.807, -0.671, 11.951], [-1.562, 4.621, 11.979], [-1.637, -0.59, 12.012], [-8.028, -0.625, 11.95], [-8.105, 4.579, 11.943], [-14.174, 4.234, 14.283], [-11.611, 5.79, 14.065], [-14.774, 6.917, 14.748], [-6.479, 7.293, 14.604], [-9.528, 7.837, 14.676], [-12.433, 8.609, 14.756], [-5.49, 14.95, 14.21], [-7.566, 10.075, 14.212], [-10.511, 10.702, 14.042], [-13.157, 11.88, 14.64], [-7.899, 12.826, 14.866], [-10.711, 3.126, 14.802], [-8.474, 5.174, 14.138], [-12.18, 4.604, 16.953], [-9.926, 6.554, 17.489], [-12.865, 7.342, 17.558], [-14.378, 2.576, 17.44], [-7.668, 8.571, 17.244], [-10.619, 9.39, 17.19], [-13.613, 10.157, 17.279], [-5.435, 10.544, 17.398], [-8.433, 11.339, 17.488], [-11.418, 12.18, 17.528], [-6.162, 13.366, 17.458], [-9.144, 14.185, 17.401], [-6.92, 5.756, 17.327], [-13.934, 4.151, 20.208], [-11.701, 6.149, 20.208], [-14.678, 6.948, 20.208], [-6.491, 7.348, 20.208], [-9.468, 8.147, 20.208], [-12.445, 8.947, 20.208], [-5.747, 14.942, 20.208], [-7.235, 10.146, 20.208], [-10.212, 10.945, 20.208], [-13.189, 11.744, 20.208], [-7.98, 12.943, 20.208], [-10.957, 3.352, 20.208], [-8.724, 5.35, 20.208], [-12.197, 4.55, 22.994], [-9.964, 6.549, 22.994], [-12.941, 7.348, 22.994], [-14.43, 2.552, 22.994], [-7.732, 8.547, 22.994], [-10.708, 9.346, 22.994], [-13.686, 10.146, 22.994], [-5.499, 10.545, 22.994], [-8.476, 11.345, 22.994], [-11.453, 12.144, 22.994], [-6.243, 13.343, 22.994], [-9.22, 14.142, 22.994], [-6.987, 5.75, 22.994]]}, "structure_relaxed_by_DFT": {"cell_angstrom": [[0.0, 10.391, 0.0], [-9.676, -5.195, 0.0], [0.0, 0.0, 28.494]], "elements": ["Zn", "Zn", "Zn", "Zn", "Zn", "Zn", "O", "O", "O", "O", "O", "O", "Zn", "Zn", "Zn", "Zn", "Zn", "Zn", "O", "O", "O", "O", "O", "O", "Zn", "Zn", "Zn", "Zn", "Zn", "Zn", "O", "O", "O", "O", "O", "O", "Zn", "Zn", "Zn", "Zn", "Zn", "Zn", "O", "O", "O", "O", "O", "O", "Zn", "Zn", "Zn", "Zn", "Zn", "Zn", "O", "O", "O", "O", "O", "O", "Zn", "Zn", "Zn", "Zn", "Zn", "Zn", "O", "O", "O", "O", "O", "O", "Cd", "Cd", "Cd", "Cd", "Cd", "Cd", "Cd", "Cd", "Cd", "Cd", "Cd", "Cd", "Cd", "Cd", "Cd", "Cd", "Cd", "Cd", "Cd", "Cd", "Cd", "Cd", "Cd", "Cd", "Cd", "Cd", "Cd", "Cd", "Cd", "Cd", "Cd", "Cd", "Cd", "Cd", "Cd", "Cd", "Cd", "Cd", "Cd", "Cd", "Cd", "Cd", "Cd", "Cd", "Cd", "Cd", "Cd", "Cd", "Cd", "Cd", "Cd", "Cd"], "positions_angstrom": [[-3.228, 0.166, 5.77], [-3.228, 5.362, 5.77], [-0.003, 0.166, 5.77], [-0.003, 5.362, 5.77], [-6.453, 5.362, 5.77], [-6.453, 0.166, 5.77], [-3.225, 1.986, 5.5], [-3.225, 7.181, 5.5], [-9.675, -3.21, 5.5], [-9.675, 1.986, 5.5], [-6.45, -3.21, 5.5], [-6.45, 1.986, 5.5], [-4.837, 2.583, 6.318], [-4.837, 7.779, 6.318], [-1.612, 2.583, 6.318], [-1.612, 7.779, 6.318], [-8.062, -2.612, 6.318], [-8.062, 2.583, 6.318], [-4.84, 4.55, 6.381], [-4.84, -0.645, 6.381], [-1.615, 4.55, 6.381], [-1.615, -0.645, 6.381], [-8.066, -0.645, 6.381], [-8.066, 4.55, 6.381], [-4.838, 0.002, 8.28], [-4.838, 5.197, 8.28], [-1.613, 0.002, 8.28], [-1.613, 5.197, 8.28], [-8.063, 5.197, 8.28], [-8.063, 0.002, 8.28], [-4.838, 1.973, 8.28], [-4.838, 7.169, 8.28], [-1.613, 1.973, 8.28], [-1.613, 7.169, 8.28], [-8.063, -3.222, 8.28], [-8.063, 1.973, 8.28], [-3.221, 2.6, 9.196], [-3.225, 7.775, 9.203], [-0.001, 2.586, 9.196], [-0.003, 7.785, 9.192], [-6.453, -2.604, 9.193], [-6.448, 2.58, 9.193], [-3.225, 4.578, 9.199], [-3.223, -0.636, 9.166], [0.002, 4.563, 9.16], [-0.004, 9.761, 9.168], [-6.447, -0.63, 9.163], [-6.455, 4.554, 9.158], [-3.225, 0.002, 11.048], [-3.218, 5.17, 11.121], [-0.048, 10.406, 11.044], [0.046, 5.192, 11.03], [-6.483, 5.179, 11.039], [-6.391, -0.022, 11.059], [-3.193, 1.991, 11.094], [-3.212, 7.153, 11.098], [-0.008, 1.995, 11.091], [-0.01, 7.178, 11.094], [-6.475, -3.239, 11.083], [-6.435, 1.963, 11.093], [-4.813, 2.619, 11.978], [-4.85, -2.636, 11.971], [-1.593, 2.675, 12.047], [-1.624, 7.851, 12.005], [-8.07, -2.582, 12.018], [-8.057, 2.636, 11.944], [-4.88, 4.555, 11.927], [-4.8, -0.698, 11.913], [-1.559, 4.612, 11.961], [-1.631, -0.599, 11.977], [-8.017, -0.644, 11.898], [-8.108, 4.568, 11.913], [-14.101, 4.225, 14.283], [-11.654, 5.9, 14.05], [-14.805, 6.91, 14.655], [-6.524, 7.334, 14.557], [-9.57, 7.975, 14.573], [-12.536, 8.786, 14.607], [-5.66, 14.95, 14.188], [-7.474, 10.124, 14.146], [-10.419, 10.786, 14.026], [-13.197, 11.765, 14.531], [-7.997, 12.847, 14.76], [-10.852, 3.219, 14.716], [-8.587, 5.23, 14.105], [-12.165, 4.57, 17.01], [-9.904, 6.525, 17.309], [-12.85, 7.336, 17.354], [-14.361, 2.543, 17.302], [-7.654, 8.524, 17.222], [-10.608, 9.354, 17.079], [-13.606, 10.136, 17.218], [-5.431, 10.522, 17.242], [-8.406, 11.306, 17.348], [-11.384, 12.125, 17.37], [-6.159, 13.334, 17.311], [-9.146, 14.139, 17.256], [-6.914, 5.716, 17.17], [-13.939, 4.128, 19.979], [-11.706, 6.126, 19.979], [-14.683, 6.926, 19.979], [-6.496, 7.326, 19.979], [-9.473, 8.125, 19.979], [-12.45, 8.924, 19.979], [-5.752, 14.919, 19.979], [-7.24, 10.123, 19.979], [-10.217, 10.922, 19.979], [-13.194, 11.722, 19.979], [-7.984, 12.921, 19.979], [-10.962, 3.329, 19.979], [-8.729, 5.327, 19.979], [-12.202, 4.528, 22.764], [-9.969, 6.526, 22.764], [-12.946, 7.326, 22.764], [-14.435, 2.53, 22.764], [-7.736, 8.524, 22.764], [-10.713, 9.324, 22.764], [-13.69, 10.123, 22.764], [-5.504, 10.523, 22.764], [-8.481, 11.322, 22.764], [-11.458, 12.121, 22.764], [-6.248, 13.32, 22.764], [-9.225, 14.12, 22.764], [-6.992, 5.727, 22.764]]}, "work_of_adhesion_is_capped": "The calculated work to part is larger than the metal's own work of cohesion, so the work of adhesion is the latter. The work to part is the interface's, and a margin of under about 0.1 J/m² doesn't settle which would break first.", "run_times": ["search of a film's placings with PET-MAD (124 atoms): 55 s on 16 vCPUs (Intel Xeon).", "r²SCAN+rVV10 relaxation of a slab, 5 runs (52 to 124 atoms): 91 to 438 s each on 16 vCPUs (AMD EPYC).", "r²SCAN+rVV10 levels of a slab (124 atoms): 123 s on 16 vCPUs (AMD EPYC)."]}